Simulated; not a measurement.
{"formula": "Sc5RuIn4", "space_group": "P4/mmm", "property": "magnetic ground state among collinear orders", "method": {"name": "r²SCAN", "program": "dft", "known_error": "On metals with no moment on V to Ni or in an f shell in our tests, it told rightly whether a magnet has a net moment or is an antiferromagnet in 4 of 7, gave moments to 7 of 18 that have no magnetic order, and made weak magnets' moments several times too large. Its competing phases and elements may have used any of our builds. Put on one zero, their energies agreed within 0.13 meV per atom in nine of ten, but about one magnetic run in fifty ended in another state."}, "notes": ["The moments are spins alone, and a site's is that within a sphere whose radius is about 0.4 of its atom's shortest bond.", "A label such as Sc1 counts that element's sites, in the structure's order.", "r²SCAN can give a metal moments that are too large, or that the real one lacks, and can choose the wrong order."], "caution": "Some of these results are doubtful; see the notes after them.", "structure": {"cell": {"a": 3.25, "c": 20.067}, "sites": [["Sc", "1a", 0, 0, 0], ["Sc", "2g", 0, 0, 0.212], ["Sc", "2g", 0, 0, 0.4242], ["Ru", "1d", 0.5, 0.5, 0.5], ["In", "2h", 0.5, 0.5, 0.1059], ["In", "2h", 0.5, 0.5, 0.3159]], "relaxed_in": "r²SCAN", "starting_structure": "a calculated one from the Alexandria database"}, "values": {"magnetic_order": "ferrimagnetic", "kind_of_order_is_decided_in_this_method": false, "net_moment_μB_per_formula_unit": 0.29, "magnetisation_T": 0.016, "site_moments_μB": {"Sc1": -0.37, "Sc2": 0.34, "Ru": -0.07}, "spin_polarisation_at_fermi_level_percent": -1, "list_of_orders": [{"order": "spins opposed in none of the Sc1–Sc1 pairs at 3.22 Å, all of the Sc1–Sc2 pairs at 4.34 Å and all of the Sc2–Sc2 pairs at 11.80 Å", "energy_meV_per_magnetic_atom": -3.9}, {"order": "the ground state's order (spins opposed in none of the Sc1–Sc1 pairs at 3.22 Å, all of the Sc1–Sc2 pairs at 4.34 Å and none of the Sc2–Sc2 pairs at 11.80 Å)", "energy_meV_per_magnetic_atom": -3.5}, {"order": "spins opposed in none of the Sc1–Sc1 pairs at 3.22 Å, half of the Sc1–Sc2 pairs at 4.34 Å and all of the Sc2–Sc2 pairs at 11.80 Å", "energy_meV_per_magnetic_atom": -2.3}, {"order": "parallel spins", "energy_meV_per_magnetic_atom": 0}]}, "ground_state": {"method": "r²SCAN", "program": "dft", "energy_above_hull_meV_per_atom": 8}, "notes_on_the_results": {"notes": ["By their coarse meshes of k-points, the list's energies can be several meV off.", "The polarisation is averaged over about 0.1 eV, and is negative since it favours the minority spin.", "The magnetic order is undecided, since the lowest states are too close to rank with confidence. One of them has a net moment of 1.1 μB per formula unit, and the values are for another. Spins are parallel out to 3.25 Å, and opposed in all of the Sc1–Sc2 pairs at 4.26 Å and in none of the Sc1–Sc1 pairs at 4.60 Å.", "This is the lowest state found from 15 collinear starts. The list's distances and energies, per magnetic atom, are from rougher runs with fewer k-points, on the structure to which parallel spins first relaxed. With the two compared states relaxed and with the full k-points, this state lies 4.0 meV per magnetic atom below parallel spins. The order that is lowest in the list ends 0.3 meV per magnetic atom above this one. The list leaves out further states, from −0.2 up. The atoms that count as magnetic here are 3/5 of the Sc."]}}